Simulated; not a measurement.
{"formula": "Li2SeCl6", "space_group": "R-3", "property": "Bader charges", "method": {"name": "r²SCAN+rVV10, with Bader's analysis of the density", "program": "our DFT code", "known_error": "In our tests on over 100 crystals, our DFT code's and VASP's mean charges of an element differed by 0.01 e in the median, and by about 0.3 e at most, in perchlorates, where our DFT code's match a calculation with all the electrons."}, "notes": ["A Bader charge is not an oxidation state: in a salt it's usually smaller, and in an alloy it also counts how the atoms share the space.", "Our own script averages the atoms' charges, and gives any maximum of the density on a bond between two like atoms of a non-metal or metalloid to those atoms.", "The remaining notes are on the crystal's structure and ground state.", "The gap of a halide in r²SCAN+rVV10 is typically 25 to 35% too narrow, by our tests."], "values": {"mean_charges_e": {"Li": 0.91, "Se": 1.28, "Cl": -0.52}, "mean_basin_volumes_Å3": {"Li": 3.5, "Se": 13.4, "Cl": 28.9}}, "structure": {"cell": {"a": 6.22, "c": 17.379}, "sites": [["Li", "6c", 0, 0, 0.3322], ["Se", "3a", 0, 0, 0], ["Cl", "18f", -0.0032, 0.3173, 0.9204]], "relaxed_in": "r²SCAN+rVV10", "starting_structure": "a calculated one, made by putting other elements into a structure from the Materials Project or the Crystallography Open Database and relaxing it with the learned potential PET-OMat"}, "ground_state": {"method": "r²SCAN+rVV10", "program": "our DFT code", "energy_above_hull_meV_per_atom": 15, "magnetic_order": "none"}, "run_times": {"this_property": ["Our DFT code, r²SCAN+rVV10 single point with Bader charges (9 atoms, 6×6×6 k-mesh): 29 s on 4 vCPUs (Intel Xeon)."]}}